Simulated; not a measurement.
{"formula": "CsLiSO4", "space_group": "Pnma", "property": "electronic permittivity and Born charges", "method": {"name": "HSE06 perturbation theory, with the ions held, on the structure from r²SCAN", "program": "dft", "known_error": "In our tests of HSE06 on 19 crystals without moments, the electronic permittivity was typically 2% from the measured one, and at worst 35% too low."}, "notes": ["The indices and the reflectance, at normal incidence, hold well below the gap and above the vibrations, and the polarisability is by Clausius and Mossotti's relation. A single permittivity is a mean over directions, and the single index and the reflectance follow from the mean electronic permittivity. The principal indices are listed lowest first, and the birefringence is their spread.", "Tensors have x along a and y in the plane of a and b, and a Born tensor is that of the atom at its site's listed position, with a row for each direction of the field. An element's sites are numbered in the structure's order.", "The remaining notes are on the crystal's structure and ground state.", "The gap in r²SCAN is typically 20 to 30% too narrow, by our tests."], "caution": "Some of these results are doubtful; see the notes after them.", "values": {"electronic_permittivity": 2.29, "refractive_index": 1.51, "principal_refractive_indices": [1.512, 1.515, 1.516], "birefringence": 0.005, "reflectance_below_the_gap": 0.042, "electronic_polarisability_Å3_per_formula_unit": 8.13, "electronic_permittivity_tensor": [[2.3, 0, 0], [0, 2.28, 0], [0, 0, 2.3]], "born_charges_e": [{"site": "Cs", "mean": 1.33, "tensor": [[1.29, 0, 0], [0, 1.34, 0], [0.01, 0, 1.36]]}, {"site": "Li", "mean": 1.17, "tensor": [[1.11, 0, 0.08], [0, 1.18, 0], [-0.02, 0, 1.21]]}, {"site": "S", "mean": 3.38, "tensor": [[3.43, 0, 0.16], [0, 3.34, 0], [0, 0, 3.37]]}, {"site": "O1", "mean": -1.46, "tensor": [[-2.31, 0, -0.02], [0, -1.03, 0], [0.01, 0, -1.03]]}, {"site": "O2", "mean": -1.48, "tensor": [[-1.16, 0, -0.54], [0, -1.1, 0], [-0.45, 0, -2.19]]}, {"site": "O3", "mean": -1.47, "tensor": [[-1.18, -0.27, -0.14], [-0.28, -1.86, -0.42], [-0.17, -0.43, -1.36]]}]}, "structure": {"cell": {"a": 8.659, "b": 5.456, "c": 9.567}, "sites": [["Cs", "4c", 0.0034, 0.25, 0.2184], ["Li", "4c", 0.3204, 0.25, 0.9171], ["S", "4c", 0.2091, 0.25, 0.5798], ["O", "4c", 0.0391, 0.25, 0.5783], ["O", "4c", 0.2653, 0.25, 0.7255], ["O", "8d", 0.2316, 0.5291, 0.0071]], "relaxed_in": "r²SCAN", "starting_structure": "a measured one from the Crystallography Open Database"}, "ground_state": {"method": "r²SCAN", "program": "dft", "energy_above_hull_meV_per_atom": 0, "magnetic_order": "none"}, "notes_on_the_results": {"notes": ["The structure's stability wasn't tested in HSE06. In r²SCAN a vibration at Γ is imaginary, at 40i cm⁻¹."]}, "run_times": {"this_property": ["HSE06 single point (28 atoms, 8 k-points): 16 s on 16 vCPUs (AMD EPYC).", "HSE06 DFPT permittivity and Born charges with their ground state (28 atoms, 8 k-points, further k-points of its own for the field's response): 3.3 min on 16 vCPUs (Intel Xeon).", "Together these used 57 vCPU-minutes."]}}